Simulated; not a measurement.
{"formula": "BeS", "space_group": "F-43m", "property": "relaxed structure and ground state", "method": {"name": "r²SCAN+D4", "program": "dft", "in_general": "The crystal is relaxed with density functional theory in a plane-wave PAW code, using r²SCAN+D4, with spin. That is r²SCAN, a meta-GGA functional, with the D4 correction for dispersion forces. DFT starts from a learned potential's guess (PET-MAD or PET-OMat) where that lies near the starting structure, and from the starting structure too where the guess goes far. A few collinear magnetic orders are tried wherever a moment survives, and the relaxation keeps the starting symmetry unless such an order lowers it. All this is at 0 K, for perfectly ordered crystals, without zero-point energy, spin–orbit coupling or a Hubbard U. D4 adds an attraction between pairs of atoms, whose strength goes by their elements, their numbers of neighbours and their estimated charges, and a term for triples. For many elements the pairs' strength can change abruptly with the number of neighbours, which put steps of up to 40 meV per atom in the energies of their measured crystals as we scaled the cells. Such steps turned up with Be, Na, Mg, K, Ca, Cr, Mn, Fe, Co, Ni, Rb, Sr, Tc, Ru, Pd, In, Sn, Cs, Ba, Eu, Re, Os, Tl and Pb, though seldom with some of them. Smaller ones, of up to about 7 meV per atom, also turned up with some of the other elements, most often Mo and W."}, "notes": ["The dispersion term of r²SCAN+D4 can change abruptly with an atom's number of neighbours. As we scaled measured crystals' cells, this put steps of up to 23 meV per atom in the energies of some with Be. We didn't check this crystal or its elements' references for such a step. One could make its cell and energy wrong."], "structure": {"cell": {"a": 4.852}, "sites": [["Be", "4a", 0, 0, 0], ["S", "4c", 0.25, 0.25, 0.25]], "relaxed_in": "r²SCAN+D4", "starting_structure": "a measured one from the Crystallography Open Database", "before_relaxation": {"space_group": "F-43m", "cell": {"a": 4.85}, "sites": [["Be", "4a", 0, 0, 0], ["S", "4c", 0.25, 0.25, 0.25]]}}, "values": {"volume_Å3_per_atom": 14.28, "density_g_per_cm3": 2.39, "formation_energy_eV_per_atom": -1.251, "band_gap_eV": 3.57, "least_direct_gap_eV": 6.21, "magnetic_order": "none"}, "measured": ["Measured at an unlisted temperature: a = 4.850 Å (Wyckoff, Crystal Structures, volume 1, 1963; COD 9008836). That cell is probably in the old kX units, and so may be 0.2% too short. The relaxed volume is 0.1% larger."], "notes_on_the_results": {"notes": ["Relaxed BeS: space group F-43m, 2 atoms in the primitive cell, 14.28 Å³ per atom, 2.39 g/cm³", "Neighbours: Be has 4 S at 2.10 Å [BeS₄ tetrahedron]. S has 4 Be at 2.10 Å. The shortest Be–Be distance is 3.43 Å.", "Formation energy: −1.251 eV per atom, from hcp Be (space group P6_3/mmc) and orthorhombic S₈ (space group Fddd).", "Magnetism: no moments survive from a start with parallel spins.", "Band gap (r²SCAN+D4): 3.57 eV, indirect, from Γ to X. The least direct gap is 6.21 eV, at a point near k = (0.09, 0.03, 0). Here k is in the reciprocal axes of the conventional cell."]}, "run_times": {"this_calculation": ["r²SCAN+D4 single point, 2 runs (2 atoms): 1 s (11×11×11 k-mesh) and 6 s (7×7×7 k-mesh, spin-polarised) on 4 vCPUs (Intel Xeon).", "r²SCAN+D4 relaxation (2 atoms, 7×7×7 k-mesh, 4 steps): 2 s on 4 vCPUs (Intel Xeon).", "r²SCAN+D4 single point with band energies, 4 runs (2 atoms, 7×7×7 k-mesh): from 1 s (bands at 73 k-points) to 1 s (bands at 11 k-points) on 4 vCPUs (Intel Xeon), summing to 4 s.", "Together these used 52 vCPU-seconds."]}}